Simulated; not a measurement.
{"formula": "CsTiSbO4", "space_group": "P2_1/m", "property": "effective masses", "method": {"name": "r²SCAN+rVV10 without spin–orbit coupling or phonons, as the bare bands' conductivity masses, averaged over each edge's carriers at 300 K", "program": "The DFT code and BoltzTraP2 26.3.1", "known_error": "In our tests against HSE06 with spin–orbit coupling, r²SCAN's mean masses were 8% off for the electrons of 12 semiconductors and 13% off for the holes of nine, which were mostly too light."}, "notes": ["A carrier's mass is the harmonic mean over directions.", "The distance to the next band is the least at one k-point, among the states within 0.1 eV of the edge.", "Coordinates of k are in the reciprocal axes of the conventional cell.", "The remaining notes are on the crystal's structure and ground state.", "In a wide-gap oxide of Ti, V, Nb, Ta, Mo or W, the gap in r²SCAN+rVV10 is typically 0 to 15% below the measured edge of absorption, by our tests."], "caution": "The crystal's structure or ground state is in some doubt; see the notes after the results.", "structure": {"cell": {"a": 6.815, "b": 6.085, "c": 7.806, "beta": 123.03}, "sites": [["Cs", "2e", 0.3278, 0.25, 0.5087], ["Ti", "2e", 0.6924, 0.25, 0.2612], ["Sb", "2e", 0.0744, 0.25, 0.8613], ["O", "2e", 0.3799, 0.25, 0.1478], ["O", "2e", 0.8, 0.25, 0.5257], ["O", "4f", 0.2031, 0.0026, 0.7917]], "relaxed_in": "r²SCAN+rVV10", "starting_structure": "a calculated one from the Alexandria database"}, "values": {"electron_mass_mₑ": 1.9, "electron_masses_by_direction_mₑ": {"along b": 0.78, "along c": 4.1, "normal to the bc plane": 20}, "electron_density_of_states_mass_mₑ": 6.1, "effective_density_of_conduction_states_at_300_K_per_cm3": 3.7e+20, "conduction_bottom_at": "near k = (0.5, 0.32, −0.5)", "distance_to_the_next_conduction_band_eV": 0.23, "hole_mass_mₑ": 2.1, "hole_masses_by_direction_mₑ": {"at 2° from [101]": 1.4, "at 8° from [10−1]": 2.1, "along b": 4.8}, "hole_density_of_states_mass_mₑ": 2.4, "effective_density_of_valence_states_at_300_K_per_cm3": 9.6e+19, "valence_top_at": "zone-boundary point k = (0.5, 0, −0.5)", "distance_to_the_next_valence_band_eV": 0.47}, "ground_state": {"method": "r²SCAN+rVV10", "program": "dft", "energy_above_hull_meV_per_atom": 56, "magnetic_order": "none"}, "notes_on_the_results": {"notes": ["The remaining notes are on the crystal's structure and ground state.", "The crystal's relaxation moved far from the starting structure."]}, "run_times": {"this_property": ["r²SCAN+rVV10 single point with band energies, 6 runs (14 atoms, 36 k-points): from 7 s (bands at 104 k-points) to 30 s (bands at 320 k-points) on 16 vCPUs, summing to 81 s.", "r²SCAN+rVV10 single point with band energies (14 atoms, 36 k-points, bands at 1 k-point): 10 s on 4 vCPUs (Intel Xeon).", "BoltzTraP2, band interpolation and Boltzmann transport (14 atoms, 4 bands, 678 irreducible k-points): 28 s on 4 vCPUs (AMD EPYC).", "Together these used 24 vCPU-minutes."]}}